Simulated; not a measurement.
{"material": "amorphous SiO₂/largely crystalline HfO₂ with an oxide layer of 75% Yb and 25% Be", "family": "dipole layers between amorphous silica and largely crystalline hafnia", "design": {"dopant": "Be", "codopant": "Yb", "share": 75}, "added_cations_1e14_per_cm2": {"Be": 1.81, "Yb": 5.44}, "method": "Learned potentials made this structure. NEP89 quenched the two films, and PET-MAD relaxed them, and then, with every mass set to 25 u, melted the middle of the stack at 5000 K, held it at 3200 K for 4.5 ps, cooled it to 1400 K in 9 ps and then to 100 K, and relaxed it. r²SCAN in VASP at 420 eV (PAW, Γ point, dipole correction) then relaxed it for up to 12 steps, towards 0.12 eV/Å. Atoms tagged 0 stayed where the potentials put them, and those tagged 2 moved as one body. A threshold shift is the vacuum step of a blank, which is the same stack with a layer of HfO₂, less this stack's. The learned potential is poor for open 4f shells, so it melted Lu in place of Yb, and only the DFT relaxation tells the two apart. There Yb is trivalent, with its 4f electrons held in the core, so their levels are left out of the gap. Our DFT code has no PAW file of Eu, Gd or Yb with 4f in the core, so VASP calculated these cells. The undoped ones are our DFT code's.", "check_against_measurements": "This method missed its check: for six elements, differences between mean shifts were 0.32 V off, where 0.25 was allowed and predicting no change gives 0.44. That supports a large change's direction, and not its size. The other quantities are unchecked. No measured shift was compared for Be. No measured shift was compared for Yb.", "limits": "There is no silicon channel, gate metal or fixed charge, and the layer was put at the interface by hand. The potentials have no explicit long-range electrostatics. PET-MAD's energies favour large dipoles more than r²SCAN's do, so it probably exaggerates differences between layers. The slab's free faces can set its gap. The melt's height is fixed by an assumed volume for each oxide, which the added thickness mostly repeats.", "note": "This is one small glass. Its step scatters from glass to glass by 0.6 to 1.2 V, depending on the layer, so only the mean of many is a prediction. A state's shares are of its weight inside VASP's PAW spheres, and another division would give other shares.", "zero_of_the_shifts": "The blank only adds HfO₂ to HfO₂, which should shift nothing, yet its vacuum step lies 0.26 ± 0.05 V from that of the stack with no layer, for an unknown cause. So the zero of these shifts is unsure by about that much, and those from the blank were mostly more negative than the measured ones.", "threshold_shift_of_all_cells_V": {"mean": -0.31, "standard_error": 0.082, "cells": 125, "mean_from_the_stack_with_no_layer": -0.051}, "r2SCAN": {"vacuum_step_hafnia_less_silica_eV": -1.584, "slab_gap_eV": 4.095, "highest_filled_state_shares": {"O": 0.89, "Si": 0.0, "Hf": 0.01, "Yb": 0.1, "Be": 0.0}, "lowest_empty_state_shares": {"O": 0.15, "Si": 0.0, "Hf": 0.85, "Yb": 0.0, "Be": 0.0}, "threshold_shift_V": 0.788, "largest_force_left_eV_per_angstrom": 0.063, "dopants": {"Be": {"effective_coordination_number": 2.94, "oxygen_bond_angstrom": 1.549, "share_of_its_oxygens_on_Si": 0.83, "share_of_its_oxygens_on_Hf": 0.17}, "Yb": {"effective_coordination_number": 4.47, "oxygen_bond_angstrom": 2.152, "share_of_its_oxygens_on_Si": 0.47, "share_of_its_oxygens_on_Hf": 0.37}}, "Si_O_Si_bridges": 42, "oxygens_on_one_Si": 12, "O_O_bonds": 0}, "structure_from_the_learned_potentials": {"cell_angstrom": [10.5, 10.5, 29.0], "elements": "O Si O O Si O O O Si O O O Si Si O O Si O O Si Si Si O O O O O O O Si Si O O Si O Si Si O Si O O O O O O O Si O O Si O Si O Si O Si O O O Si O O O Si O O Si Si O O O O O O Hf O O Hf O Hf O Hf O O Hf O O O O O O Hf O O Hf Hf O O Hf O Hf O O O O O O Hf Hf Hf O Hf O Hf Hf O Hf O O O O Hf O O O Hf Hf O O Hf O O O Hf O O Hf O O O Hf O O O O O O Yb O Yb Be O O O O Yb O Be Yb Yb O O Yb", "tags": "1110100111100111100000000110110111001101000010001111101001101001000010112221222212112121221121211111221121111122211211221122122112221211122212211111111111111111111", "positions_angstrom": [[1.142, 7.174, 10.499], [10.451, 10.476, 11.238], [6.004, 6.189, 9.246], [5.727, 4.44, 7.485], [1.876, 0.39, 15.651], [9.86, 3.636, 6.085], [4.069, 10.345, 7.823], [7.749, 7.641, 10.625], [8.231, 4.424, 13.621], [6.862, 3.836, 9.834], [3.572, 9.248, 13.406], [3.89, 1.062, 5.481], [5.192, 7.603, 6.269], [6.08, 2.564, 10.415], [1.188, 4.803, 12.81], [3.203, 5.791, 9.258], [1.592, 5.942, 9.445], [2.062, 2.992, 5.834], [9.553, 6.292, 6.243], [6.739, 4.906, 8.642], [4.602, 10.347, 6.278], [10.162, 10.208, 6.711], [0.714, 2.523, 8.021], [4.682, 3.587, 5.397], [3.867, 2.398, 7.74], [4.315, 1.053, 12.462], [2.181, 2.712, 11.979], [0.279, 1.008, 5.913], [9.134, 2.276, 9.898], [8.472, 8.613, 9.534], [3.622, 2.554, 6.12], [1.134, 4.574, 10.113], [4.686, 3.099, 11.049], [4.153, 0.242, 13.84], [6.201, 0.14, 6.446], [4.479, 6.776, 9.113], [0.707, 7.787, 11.916], [0.737, 0.976, 10.263], [4.22, 1.172, 8.765], [3.281, 1.144, 10.064], [7.399, 4.626, 5.509], [4.439, 8.884, 5.571], [8.222, 4.952, 7.956], [5.248, 6.187, 5.474], [5.738, 1.446, 9.287], [1.017, 6.368, 7.95], [5.783, 4.693, 5.892], [9.318, 7.638, 8.578], [6.884, 8.035, 12.99], [8.099, 7.252, 12.172], [2.844, 1.03, 14.5], [3.517, 2.014, 11.429], [9.591, 0.969, 12.222], [8.778, 4.847, 6.409], [0.527, 1.266, 15.928], [7.301, 9.563, 6.948], [8.658, 9.953, 6.17], [7.989, 5.716, 12.629], [1.765, 7.51, 13.108], [10.303, 7.266, 7.334], [7.097, 1.864, 11.477], [10.142, 0.188, 8.265], [4.367, 7.405, 7.639], [8.68, 2.141, 11.488], [7.586, 9.566, 8.551], [0.325, 8.695, 6.68], [10.347, 1.604, 9.032], [0.586, 2.57, 6.406], [8.972, 3.358, 12.521], [6.732, 8.081, 6.546], [9.366, 9.572, 10.475], [4.39, 7.765, 10.384], [8.794, 9.422, 21.589], [5.295, 6.7, 21.788], [1.796, 8.174, 23.174], [8.892, 9.23, 15.024], [3.537, 1.778, 23.598], [0.042, 0.337, 22.068], [5.288, 4.17, 21.591], [0.042, 5.586, 22.075], [1.521, 4.06, 15.397], [5.297, 8.173, 23.178], [3.665, 5.345, 19.871], [0.65, 9.576, 17.701], [7.043, 0.336, 22.075], [5.411, 5.193, 17.738], [7.041, 1.775, 23.603], [7.06, 2.827, 19.805], [0.045, 9.469, 23.541], [1.793, 6.699, 21.786], [7.109, 8.082, 19.574], [8.672, 4.133, 19.452], [1.791, 1.45, 21.782], [8.583, 5.188, 17.747], [8.789, 2.922, 23.179], [1.52, 9.094, 19.539], [5.442, 0.03, 18.086], [5.296, 7.724, 17.965], [8.837, 9.121, 19.413], [0.494, 6.795, 15.71], [1.789, 2.921, 23.175], [7.048, 9.469, 23.551], [3.593, 6.299, 16.051], [9.047, 2.525, 18.202], [3.544, 7.03, 23.598], [8.619, 0.048, 17.863], [3.505, 0.031, 19.885], [5.373, 3.978, 19.417], [10.482, 1.117, 17.951], [7.108, 1.33, 18.455], [0.041, 1.775, 23.599], [3.543, 5.586, 22.073], [8.794, 6.7, 21.787], [3.785, 1.326, 18.359], [1.927, 4.046, 19.482], [8.792, 1.452, 21.786], [10.188, 8.51, 16.221], [2.806, 0.362, 16.958], [3.547, 9.472, 23.549], [0.046, 7.027, 23.602], [1.511, 2.326, 18.486], [7.135, 6.689, 17.983], [5.3, 9.42, 21.593], [5.293, 1.448, 21.789], [7.025, 5.4, 19.86], [8.796, 8.173, 23.176], [7.042, 5.585, 22.076], [0.034, 4.749, 19.903], [3.672, 2.859, 19.687], [3.542, 0.336, 22.072], [7.032, 4.218, 23.552], [1.799, 9.421, 21.588], [1.853, 5.309, 17.958], [5.289, 2.924, 23.177], [7.108, 0.083, 19.996], [0.037, 0.207, 19.888], [5.228, 9.08, 19.43], [8.783, 4.172, 21.594], [7.046, 7.026, 23.603], [1.789, 4.17, 21.592], [3.669, 6.409, 17.994], [0.034, 4.218, 23.548], [3.538, 4.221, 23.549], [8.824, 7.894, 17.653], [4.339, 6.049, 13.546], [5.438, 2.489, 17.887], [5.474, 10.442, 14.676], [6.912, 8.884, 14.97], [9.452, 4.383, 14.709], [2.254, 5.847, 14.408], [1.56, 4.124, 11.496], [6.839, 4.116, 14.317], [1.418, 9.426, 15.045], [0.947, 9.456, 12.003], [3.188, 8.056, 19.173], [0.005, 4.991, 16.586], [9.679, 7.59, 12.395], [2.077, 8.924, 13.708], [5.493, 5.449, 15.265], [0.599, 3.13, 13.861], [6.788, 6.968, 15.924], [10.486, 7.998, 19.869], [4.731, 7.704, 12.383]]}, "structure_after_r2SCAN": {"cell_angstrom": [10.5, 10.5, 29.0], "elements": "O Si O O Si O O O Si O O O Si Si O O Si O O Si Si Si O O O O O O O Si Si O O Si O Si Si O Si O O O O O O O Si O O Si O Si O Si O Si O O O Si O O O Si O O Si Si O O O O O O Hf O O Hf O Hf O Hf O O Hf O O O O O O Hf O O Hf Hf O O Hf O Hf O O O O O O Hf Hf Hf O Hf O Hf Hf O Hf O O O O Hf O O O Hf Hf O O Hf O O O Hf O O Hf O O O Hf O O O O O O Yb O Yb Be O O O O Yb O Be Yb Yb O O Yb", "tags": "1110100111100111100000000110110111001101000010001111101001101001000010112221222212112121221121211111221121111122211211221122122112221211122212211111111111111111111", "positions_angstrom": [[1.186, 7.187, 10.462], [10.455, 10.484, 11.231], [6.005, 6.188, 9.248], [5.727, 4.44, 7.485], [2.031, 0.442, 15.568], [9.86, 3.636, 6.085], [4.069, 10.345, 7.823], [7.775, 7.628, 10.636], [8.347, 4.428, 13.627], [6.873, 3.833, 9.826], [3.696, 9.288, 13.338], [3.89, 1.062, 5.481], [5.192, 7.603, 6.269], [6.082, 2.578, 10.425], [1.293, 4.846, 12.769], [3.22, 5.776, 9.258], [1.607, 5.937, 9.429], [2.062, 2.992, 5.834], [9.553, 6.292, 6.243], [6.739, 4.906, 8.642], [4.602, 10.347, 6.278], [10.162, 10.208, 6.711], [0.714, 2.523, 8.021], [4.682, 3.587, 5.397], [3.867, 2.398, 7.74], [4.399, 1.078, 12.369], [2.184, 2.701, 11.976], [0.279, 1.008, 5.913], [9.133, 2.276, 9.896], [8.478, 8.613, 9.534], [3.622, 2.554, 6.12], [1.144, 4.565, 10.092], [4.675, 3.146, 11.015], [4.301, 0.273, 13.75], [6.201, 0.14, 6.446], [4.479, 6.776, 9.113], [0.784, 7.808, 11.88], [0.741, 0.987, 10.259], [4.22, 1.172, 8.765], [3.258, 1.166, 10.043], [7.399, 4.626, 5.509], [4.439, 8.884, 5.571], [8.222, 4.952, 7.956], [5.248, 6.187, 5.474], [5.733, 1.438, 9.316], [1.017, 6.368, 7.95], [5.783, 4.693, 5.892], [9.318, 7.638, 8.578], [7.0, 8.076, 13.004], [8.184, 7.263, 12.18], [3.038, 1.083, 14.462], [3.525, 2.038, 11.394], [9.588, 0.97, 12.21], [8.778, 4.847, 6.409], [0.694, 1.357, 15.78], [7.301, 9.563, 6.948], [8.658, 9.953, 6.17], [8.072, 5.736, 12.668], [1.879, 7.558, 13.046], [10.303, 7.266, 7.334], [7.104, 1.914, 11.509], [10.142, 0.188, 8.265], [4.367, 7.405, 7.639], [8.695, 2.16, 11.491], [7.586, 9.566, 8.551], [0.325, 8.695, 6.68], [10.347, 1.604, 9.032], [0.586, 2.57, 6.406], [9.049, 3.375, 12.508], [6.732, 8.081, 6.546], [9.373, 9.57, 10.475], [4.399, 7.794, 10.355], [8.984, 9.51, 21.408], [5.484, 6.788, 21.608], [1.985, 8.262, 22.993], [9.066, 9.294, 14.873], [3.726, 1.866, 23.417], [0.231, 0.425, 21.887], [5.477, 4.258, 21.411], [0.231, 5.674, 21.894], [1.687, 4.127, 15.342], [5.486, 8.261, 22.998], [3.855, 5.43, 19.724], [0.752, 9.658, 17.55], [7.232, 0.424, 21.894], [5.564, 5.278, 17.592], [7.23, 1.863, 23.422], [7.227, 2.92, 19.645], [0.234, 9.557, 23.36], [1.982, 6.787, 21.605], [7.311, 8.18, 19.43], [8.84, 4.21, 19.303], [1.981, 1.538, 21.601], [8.744, 5.282, 17.631], [8.978, 3.01, 22.998], [1.694, 9.199, 19.361], [5.632, 0.121, 17.918], [5.49, 7.805, 17.862], [9.025, 9.216, 19.236], [0.642, 6.844, 15.596], [1.978, 3.01, 22.994], [7.237, 9.557, 23.37], [3.749, 6.424, 15.942], [9.226, 2.621, 18.069], [3.734, 7.118, 23.417], [8.781, 0.158, 17.711], [3.724, 0.129, 19.733], [5.544, 4.064, 19.256], [10.644, 1.217, 17.803], [7.286, 1.436, 18.298], [0.23, 1.863, 23.418], [3.732, 5.674, 21.892], [8.983, 6.788, 21.606], [3.98, 1.41, 18.213], [2.107, 4.136, 19.328], [8.981, 1.541, 21.605], [10.357, 8.571, 16.063], [2.91, 0.396, 16.915], [3.736, 9.56, 23.369], [0.235, 7.115, 23.422], [1.639, 2.447, 18.336], [7.321, 6.776, 17.859], [5.489, 9.508, 21.412], [5.482, 1.537, 21.608], [7.193, 5.481, 19.708], [8.985, 8.261, 22.995], [7.231, 5.673, 21.896], [0.21, 4.828, 19.724], [3.844, 2.946, 19.508], [3.731, 0.424, 21.891], [7.222, 4.306, 23.372], [1.988, 9.509, 21.408], [2.049, 5.418, 17.84], [5.478, 3.012, 22.997], [7.278, 0.174, 19.826], [0.228, 0.308, 19.722], [5.437, 9.187, 19.277], [8.972, 4.26, 21.414], [7.236, 7.114, 23.423], [1.978, 4.259, 21.411], [3.844, 6.516, 17.872], [0.224, 4.306, 23.368], [3.727, 4.309, 23.369], [8.968, 8.001, 17.485], [4.483, 6.082, 13.463], [5.614, 2.58, 17.735], [5.64, 10.489, 14.556], [7.083, 8.964, 14.956], [9.583, 4.396, 14.697], [2.402, 5.893, 14.309], [1.586, 4.136, 11.466], [6.962, 4.086, 14.327], [1.562, 9.494, 14.947], [0.986, 9.483, 11.976], [3.351, 8.169, 18.999], [0.193, 5.066, 16.527], [9.764, 7.59, 12.371], [2.202, 8.971, 13.613], [5.629, 5.493, 15.196], [0.72, 3.145, 13.846], [6.944, 7.007, 15.816], [10.675, 8.097, 19.681], [4.872, 7.745, 12.324]]}, "run_times": ["melt and quench of 2 cells with the learned potential PET-MAD, 64 runs (163 atoms): 3,358 to 9,322 s each on 4 vCPUs (AMD EPYC).", "r²SCAN relaxation in VASP, 128 runs (163 atoms): 1,114 to 22,033 s each on 16 vCPUs (AMD EPYC, Intel Xeon).", "HSE06 single point in VASP, 4 runs (163 atoms): 1,211 to 2,397 s each on 16 vCPUs (AMD EPYC, Intel Xeon)."]}